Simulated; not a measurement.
{"formula": "Ca4Al2N", "space_group": "I4_1/amd", "property": "orbital make-up of the electronic states", "method": {"name": "r²SCAN, with Löwdin's projections of the states", "program": "our DFT code", "known_error": "In our tests on 61 crystals, our DFT code and VASP agreed within 0.05 eV on a centre and 1 point on a share nine times in ten, but another choice of orbitals often changes a share by 10 to 60% of itself, and typically moves a centre by 0.1 eV, or by 0.3 for an early metal's d and 0.7 for a metal's p."}, "notes": ["Our DFT code projects the states on free atoms' orbitals, made orthogonal by Löwdin's method, and our own script averages over energy, so counts and shares are approximate.", "A shell's centre is the mean energy of the middle 80% of its filled states, over all its element's atoms, and its marks are the means around their 10% and 90% points. Its count includes its share of the bonds, so a formally empty shell has one too.", "What a shell has below the lowest energy that is counted, as in the 2s bands of N, O and F, is left out, so its count can be short.", "Energies are from the Fermi level, and states are counted down to −12 eV. A shell may have gaps between its marks, so its centre is a mean and needn't be a level. Weight in a distant band can pull a mark far out, and the centre too.", "Densities of states are of both spins, and are converged to about 5%, except beside narrow peaks and in dips. Those at the Fermi level are averaged over about 0.1 eV, so beside a steep edge they take in its tail.", "The rest of the states lies in shells that aren't named, such as most elements' outer s, or in no orbital, as between the atoms. Most metals' empty p shells aren't projected on, so their neighbours' counts and shares take in part of that weight.", "The empty d shell of Ca is projected on for the shares, and not for the counts.", "The d shell of Ca is wide enough to take in part of the neighbours' states, so its weight at the Fermi level can be too high."], "structure": {"origin_choice": 2, "cell": {"a": 4.829, "c": 28.691}, "sites": [["Ca", "8e", 0, 0.25, 0.1244], ["Ca", "8e", 0, 0.25, 0.7932], ["Al", "8e", 0, 0.25, 0.2801], ["N", "4a", 0, 0.75, 0.125]], "relaxed_in": "r²SCAN", "starting_structure": "a calculated one, made by putting other elements into a structure from the Materials Project or the Crystallography Open Database and relaxing it with the learned potential PET-OMat"}, "values": {"filled_shells": {"Al 3p": {"electrons_per_atom": 3.0, "centre_eV": -1.3, "lower_mark_eV": -3.8, "upper_mark_eV": -0.3}, "N 2p": {"electrons_per_atom": 4.9, "centre_eV": -2.26, "lower_mark_eV": -3.0, "upper_mark_eV": -1.4}}, "states_at_the_fermi_level_per_eV_per_atom": 0.27, "mean_states_per_eV_per_atom_in_ranges_from_the_fermi_level": {"−1.5 to 0 eV": 0.55, "−0.3 to 0 eV": 0.41, "0 to 0.3 eV": 0.22, "0 to 1.5 eV": 0.32}, "shares_at_the_fermi_level_percent": {"Al 3p": 50, "Ca 3d": 42, "N 2p": 1, "the rest": 7}, "states_at_the_fermi_level_per_eV_per_atom_of_its_element": {"Ca 3d": 0.2, "Al 3p": 0.47, "N 2p": 0.022}}, "ground_state": {"method": "r²SCAN", "program": "our DFT code", "energy_above_hull_meV_per_atom": 0, "magnetic_order": "none"}, "notes_on_the_results": {"notes": ["Within 1.5 eV of the Fermi level the density of states, per eV and atom and averaged over about 0.1 eV, is highest (0.68) at −0.75 eV. Within 1.5 eV of the Fermi level it is lowest (0.12) at +0.60 eV."]}, "run_times": {"this_property": ["Our DFT code, r²SCAN single point with density of states, 2 runs (14 atoms, 8×8×8 k-mesh, 14×14×14 k-mesh for the density of states): 36 to 46 s each on 16 vCPUs (AMD EPYC).", "Of these, the runs added for the analysis of the shells (methods run: r²SCAN) used 9.6 vCPU-minutes.", "Of these, the runs added for the analysis of the Fermi level (methods run: r²SCAN) used 12 vCPU-minutes.", "A calculation may also rest on runs that weren't added for it."]}}